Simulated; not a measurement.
{"formula": "FeScO3", "space_group": "Pnma", "property": "magnetocrystalline anisotropy and orbital moments", "method": {"name": "r²SCAN with spin–orbit coupling, in the projected form, by second variation, without the spins' canting", "program": "dft", "known_error": "On insulators with first-row d³ or high-spin d⁵ ions in our tests, it missed the measured anisotropy by up to 0.35 meV per magnetic atom. On eight of those in the DFT code, second variation missed by up to 0.13 meV, which was half of that crystal's measured value, and gave the wrong sign for one with a tiny anisotropy. r²SCAN has no unique form for spins that can tilt. On 60 random magnets with small cells, in the DFT code but with older PAW data and coarser k-meshes, the spin–orbit part in its multicollinear form, which we trust less, differed from the projected form's by a median of 21%, and had the other sign for 6."}, "notes": ["Spin–orbit coupling is added to the collinear state by second variation. In r²SCAN the spin moments within atomic spheres are Fe ±3.79 μB. This calculation leaves out the U, so its moments and gap differ from the ground state's. Without spin–orbit coupling, and on a rough k-mesh, the gap is about 1.7 eV.", "The anisotropy is for 0 K, and includes the dipolar energy. We haven't tested the orbital moments against measurements.", "The remaining notes are on the crystal's structure and ground state.", "Another structure of this formula, one from the Materials Project in space group P6_3cm, lies 26 meV per atom below the crystal.", "In our tests on oxides, the gap in r²SCAN with a U missed measured ones by 0.5 eV on average, and was about as often too wide as too narrow.", "r²SCAN+U can choose the wrong magnetic order, or give one to a crystal that really has none."], "caution": "Some of these results are doubtful; see the notes after them.", "structure": {"cell": {"a": 5.382, "b": 7.591, "c": 5.047}, "sites": [["Fe", "4a", 0, 0, 0], ["Sc", "4c", 0.0694, 0.25, 0.4735], ["O", "4c", 0.4345, 0.25, 0.6452], ["O", "8d", 0.1911, 0.5746, 0.687]], "relaxed_in": "r²SCAN+U (U = 2.5 eV on Fe)", "starting_structure": "a calculated one from the Materials Project"}, "values": {"anisotropy_constant_MJ_per_m3": 0.032, "anisotropy_energy_meV_per_magnetic_atom": 0.01, "easy_axis": "c", "hard_axis": "b", "direction_is_clear_of_the_known_error": false, "orbital_moments_μB": {"spins along c": {"Fe": 0.016}, "spins along a": {"Fe": 0.016}}}, "ground_state": {"method": "r²SCAN+U", "program": "dft", "energy_above_hull_meV_per_atom": 49, "magnetic_order": "antiferromagnetic"}, "notes_on_the_results": {"notes": ["In the calculated order, spins are opposed in all of the Fe–Fe pairs at 3.69 Å and in all at 3.80 Å. The real crystal's pattern can be another.", "The easiest direction comes out as c. Spins along a cost 0.0104 meV per magnetic atom more, and along b, the hardest, 0.0416. The barrier between the first two is K = 0.0324 MJ/m³, to within about 0.0019 from the k-points and their smearing. K is less than semilocal functionals usually miss by in an insulator, so which direction is easier isn't settled.", "In meV per magnetic atom, the energy along a less that along c is made of +0.0026 from spin–orbit coupling in second variation and +0.0078 from the dipolar fields between the atoms (without a sample's shape). Half the change in each element's spin–orbit energy is Fe +0.0044, Sc +0.0018, O −0.0033. That splits what two elements cause together equally between them, and would add up to the first part if second order were exact.", "Orbital moments are means over a site's atoms, projected on orthogonalised (Löwdin) atomic orbitals, in second variation, and positive where parallel to the atom's spin.", "The dipolar part is summed over the spin density of the run without spin–orbit coupling. It leaves out each atom's field on itself, taking an atom to be all the points that lie nearest to it. With touching spheres as the atoms, it would be +0.0076 meV per magnetic atom, in place of +0.0078.", "In its projected form, r²SCAN sees the spin density only along the direction that is being tested, so a tilt of the spins away from that direction has no exchange field. Symmetry lets the spins cant when they lie along some of these directions. The projected form leaves out the energy of that canting, which can exceed the whole anisotropy, and reverse its sign. Second variation in the multicollinear form, which includes canting but can also give an ion a false anisotropy, above all one of spin ½, would make the whole energy along a less that along c +0.051 meV per magnetic atom, in place of +0.010.", "The finest k-mesh has 432 points, with a smearing of 0.05 eV. The directions are compared by their free energies at that smearing. The PAW data and the cutoff, of 594 eV, are the defaults of the DFT code."]}, "run_times": {"this_property": ["r²SCAN single point (20 atoms, 54 k-points, spin-polarised): 14 s on 4 vCPUs (Intel Xeon).", "NumPy and SciPy, dipolar sum over the spin density: 9 s on 4 vCPUs (Intel Xeon).", "r²SCAN single point with force-theorem magnetic anisotropy, continued from the converged state, 2 runs (20 atoms, 54 k-points, 432-point k-mesh for the non-self-consistent bands, spin-polarised): 2.7 to 3.3 min each on 4 vCPUs (Intel Xeon).", "Together these used 25 vCPU-minutes."]}}